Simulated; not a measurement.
{"formula": "Y6CoBi2", "space_group": "Imm2", "property": "phonon-limited electrical resistivity", "method": {"name": "An attempt at harmonic phonons and their coupling to each spin's electrons by linear response in PBEsol, without spin–orbit coupling", "program": "dft", "known_error": "It leaves out magnons and disorder of the spins, and in our tests it gave 0.24 to 0.79 times the measured resistivities of seven magnets that are ordered at 300 K, and Fe's current a polarisation of 21%, against 77% measured in a film (arXiv:2412.20531)."}, "notes": ["It's in PBEsol since the DFT code's linear response in r²SCAN doesn't take magnets.", "The remaining notes are on the crystal's structure and ground state.", "r²SCAN puts the magnetic metals Cr, Fe and Co too low in energy beside many of their compounds, so one that has been made can seem unstable, most of all where that element is among its competing phases.", "r²SCAN+rVV10 can give a metal moments that are too large, or that the real one lacks, and can choose the wrong order."], "structure": {"cell": {"a": 8.325, "b": 14.439, "c": 8.326}, "sites": [["Y", "2a", 0, 0, 0], ["Y", "2b", 0, 0.5, 0.4629], ["Y", "4c", 0.2362, 0, 0.6183], ["Y", "4d", 0, 0.2011, 0.5708], ["Y", "4d", 0, 0.2997, 0.093], ["Y", "8e", 0.2313, 0.3833, 0.7659], ["Co", "2a", 0, 0, 0.3622], ["Co", "2b", 0, 0.5, 0.9179], ["Bi", "8e", 0.2439, 0.1669, 0.8824]], "relaxed_in": "r²SCAN+rVV10", "starting_structure": "a calculated one from the Materials Project"}, "values": {"resistivity_300K_microohm_cm": null}, "ground_state": {"method": "r²SCAN+rVV10", "program": "dft", "energy_above_hull_meV_per_atom": 13, "magnetic_order": "ferrimagnetic"}, "notes_on_the_results": {"notes": ["No value is given. PBEsol loses its moments, so the response would be of another state than the ground state's. Either state may be the real one.", "The remaining notes are on the crystal's structure and ground state.", "The crystal's relaxation began in space group P-62m with 9 atoms in the primitive cell, and didn't keep that symmetry.", "Against the structure on which the magnetic orders were first compared, the lowest one's relaxation shifts atoms by up to 0.29 Å."]}, "run_times": {"this_property": ["PBEsol single point, 2 runs (18 atoms): 37 s (16 k-points, spin-polarised) and 59 s (180 k-points) on 4 vCPUs (AMD EPYC).", "PBEsol single point (18 atoms, 180 k-points, spin-polarised): 62 s on 16 vCPUs (AMD EPYC).", "PBEsol relaxation (18 atoms, 75 k-points, 6 steps): 39 s on 16 vCPUs (AMD EPYC).", "Together these used 33 vCPU-minutes."]}}